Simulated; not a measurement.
{"formula": "CsKPoO3", "space_group": "P-3m1", "property": "relaxed structure and formation energy", "method": {"name": "r²SCAN", "program": "our DFT code", "known_error": "On oxides and halides in our tests, it missed measured formation enthalpies by 0.07 eV per atom and volumes by 1% on average."}, "notes": ["A learned potential took the relaxation's first steps, and DFT finished it. No distortion of lower symmetry was looked for, except any that an order of spins or orbitals brings, so the crystal may be unstable against one.", "The values with spin–orbit coupling rest on a further run, with no atom moved. All the others leave it out. In our tests on six compounds, our DFT code and VASP differed by 0.01 eV per atom on average in the coupling's effect on the formation energy.", "The hull is built from a list of measured and predicted phases of these elements, in the same method. Most of those were relaxed by a learned potential and then loosely by DFT, which in a few left the potential's cell as it was.", "Without spin–orbit coupling, which lowers free atoms of Tl, Pb, Bi and Po, the cohesive energy is too high.", "The density takes Po's mass number as 209.", "A label such as K1 counts that element's sites, in the structure's order.", "Rough estimates, from structures that learned potentials relaxed, put some other structures of this formula higher, and DFT didn't calculate them.", "Nearly all the compounds of Po from which the hull is built are copies of like elements' compounds, so a missing competing phase is likelier than usual.", "Polonium has no stable isotope, so this crystal is radioactive."], "caution": "Some of these results are doubtful; see the notes after them.", "structure": {"cell": {"a": 6.546, "c": 7.533}, "sites": [["Cs", "2d", "1/3", "2/3", 0.1246], ["K", "1a", 0, 0, 0], ["K", "1b", 0, 0, 0.5], ["Po", "2d", "1/3", "2/3", 0.6367], ["O", "6i", 0.1801, 0.8199, 0.7595]], "relaxed_in": "r²SCAN", "before_relaxation": {"source": "a guess, made by putting other elements into another crystal's structure, with its cell estimated from like compounds, by learned potentials and a fit to DFT's volumes", "space_group": "P-3m1", "cell": {"a": 6.483, "c": 7.561}, "sites": [["Cs", "2d", "1/3", "2/3", 0.129], ["K", "1a", 0, 0, 0], ["K", "1b", 0, 0, 0.5], ["Po", "2d", "1/3", "2/3", 0.6389], ["O", "6i", 0.1785, 0.8215, 0.7635]]}}, "values": {"formation_energy_eV_per_atom": -1.435, "energy_above_hull_meV_per_atom": 23, "cohesive_energy_eV_per_atom": 3.47, "band_gap_eV": 3.59, "gap_is_direct": false, "least_direct_gap_eV": 3.77, "density_g_per_cm3": 5.1, "volume_Å3_per_atom": 23.29, "magnetic_order": "none", "formation_energy_with_spin_orbit_eV_per_atom": -1.353, "band_gap_with_spin_orbit_eV": 3.54, "least_direct_gap_with_spin_orbit_eV": 3.61, "dimensions_of_bonding": 3, "is_polar": false, "nearest_neighbours_Å": {"Po–O": 1.97, "K–O": 2.73, "Cs–O": 3.25}, "neighbours": {"Cs": "9 O (3 at 3.25 and 6 at 3.39 Å)", "K1": "6 O at 2.73 Å [KO₆ octahedron, angles 81 to 99°]", "K2": "6 O at 2.83 Å [KO₆ octahedron, angles 77 to 103°]", "Po": "3 O at 1.97 Å [PoO₃, with angles of 100°]", "O": "1 Po at 1.97 Å, 2 K at 2.73 and 2.83 Å and 3 Cs (1 at 3.25 and 2 at 3.39 Å)"}, "shortest_distances_of_other_pairs_Å": {"Cs–Po": 3.68, "K–K": 3.77, "Cs–K": 3.89, "K–Po": 3.92}, "lowest_mixture_of_other_formulas": [{"formula": "K2PoO3", "space_group": "P2_1/c", "share_of_atoms": 0.5, "formation_energy_eV_per_atom": -1.494, "structure_is_by_analogy": true}, {"formula": "Cs2PoO3", "space_group": "P-3", "share_of_atoms": 0.5, "formation_energy_eV_per_atom": -1.423, "structure_is_by_analogy": true}], "energy_above_that_mixture_meV_per_atom": 23}, "notes_on_the_results": {"notes": ["The formation energy is relative to bcc Cs, bcc K, simple cubic Po and O₂ molecules.", "The relaxed crystal is itself among the listed phases, one built by analogy with a form of CsKTeO₃.", "No moments survive from a start with parallel spins.", "The band gap is indirect, from A to K. The least direct gap lies at a point near k = (0.3, 0.33, 0.25). Here k is in the reciprocal axes of the conventional cell.", "Spin–orbit coupling narrows the gap in r²SCAN little, if at all. In our tests on such compounds of Pb, Bi or Po, that gap was typically 20 to 30% narrower than HSE06's, which may itself be too wide."]}, "run_times": {"relaxation_and_ground_state": ["The learned potential PET-MAD, first guess at the structure, which DFT may not use (12 atoms): 9 s on 4 vCPUs (Intel Xeon).", "Our DFT code, r²SCAN single point, 3 runs (12 atoms): from 6 s (3×3×3 k-mesh) to 27 s (36 k-points, spin-polarised) on 4 vCPUs (Intel Xeon), summing to 56 s.", "Our DFT code, r²SCAN relaxation (12 atoms, 36 k-points, 7 steps): 51 s on 4 vCPUs (Intel Xeon).", "Our DFT code, r²SCAN single point with band energies, 6 runs (12 atoms, 36 k-points): from 12 s (bands at 15 k-points) to 22 s (bands at 33 k-points) on 4 vCPUs (Intel Xeon), summing to 1.8 min.", "Our DFT code, r²SCAN+SOC single point with band energies (12 atoms, 3×3×3 k-mesh, bands at 11 k-points): 29 s on 16 vCPUs (Intel Xeon).", "Together these used 23 vCPU-minutes."]}}